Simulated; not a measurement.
{"formula": "TmP5", "space_group": "P2_1/m", "property": "Seebeck coefficient against doping and temperature", "of": {"carriers": "electrons"}, "method": {"name": "Boltzmann equation at a constant relaxation time, on HSE06's bands without spin–orbit coupling, as our own script fitted them to its levels and r²SCAN's", "program": "Our DFT code and BoltzTraP2 26.3.1", "known_error": "In our tests on 16 doped crystals with gaps under 1 eV in r²SCAN, it missed 66 measured coefficients by 20 μV/K in the median, and nine in ten by under 70. Those tests were with spin–orbit coupling."}, "notes": ["BoltzTraP2 interpolated the bands from 299 k-points that symmetry leaves distinct, and misses further points near the edges by about 1 meV.", "Each mass is that of one parabolic band with as many electrons and the same conductivity or Seebeck coefficient. Those are of the electrons alone, and count the undoped crystal's own among them.", "The values without an axis are for grains of all orientations side by side. In so low a symmetry the axes are the conductivity's principal ones, which are found anew at each doping and temperature.", "While one sign of carrier conducts, the coefficient depends on how the relaxation time changes with energy, and not on its length. The second set of values has scattering in proportion to the density of states, which in doped crystals missed measurements by more, nearly always falling short, and sometimes had the wrong sign.", "The highest power factor is sought among the dopings of 10¹⁷ to 10²¹ per cm³ that give the coefficient the carriers' own sign, and leave the Fermi level within 0.5 eV of the gap.", "Doping only moves the Fermi level in the static crystal's bands, which is crude at 10²¹ per cm³. Phonon drag and polarons are left out, and whether the crystal can be so doped or so heated isn't calculated.", "The remaining notes are on the crystal's structure and ground state.", "Tm is calculated as trivalent, with its 4f electrons held in the core, so their moment and levels are left out. Its PAW file is pslibrary's, regenerated with an added f projector that was set by agreement with VASP.", "Tm's empty 4f level may really lie below the conduction band, and narrow the gap."], "caution": "Some of these results are doubtful; see the notes after them.", "values": {"net_doping_per_cm3": [1e+18, 1e+19, 1e+20, 1e+21], "seebeck_coefficient_microvolt_per_K": {"300 K": [-430, -235, -73, null], "600 K": [-507, -313, -133, null], "900 K": [-342, -359, -179, null]}, "seebeck_coefficient_with_scattering_by_density_of_states_microvolt_per_K": {"300 K": [-401, -208, -51, null], "600 K": [-473, -278, -97, null], "900 K": [-381, -316, -132, null]}, "seebeck_coefficient_by_axis_microvolt_per_K": {"best conducting": {"300 K": [-430, -234, -73, null], "600 K": [-508, -313, -133, null], "900 K": [-370, -360, -180, null]}, "second": {"300 K": [-426, -230, -67, null], "600 K": [-500, -304, -123, null], "900 K": [-394, -347, -164, null]}, "third": {"300 K": [-440, -246, -81, null], "600 K": [-521, -330, -150, null], "900 K": [-215, -376, -202, null]}}, "conductivity_over_relaxation_time_1e18_per_ohm_m_s": {"300 K": [0.062, 0.62, 6.1, null], "600 K": [0.061, 0.61, 6.0, null], "900 K": [0.11, 0.61, 5.9, null]}, "conductivity_over_relaxation_time_by_axis_1e18_per_ohm_m_s": {"best conducting": {"300 K": [0.091, 0.91, 8.9, null], "600 K": [0.09, 0.9, 8.8, null], "900 K": [0.16, 0.89, 8.6, null]}, "second": {"300 K": [0.066, 0.65, 6.0, null], "600 K": [0.062, 0.61, 5.7, null], "900 K": [0.1, 0.58, 5.4, null]}, "third": {"300 K": [0.029, 0.3, 3.4, null], "600 K": [0.032, 0.33, 3.5, null], "900 K": [0.077, 0.35, 3.7, null]}}, "undoped_seebeck_coefficient_microvolt_per_K": {"600 K": -198, "900 K": -188}, "undoped_seebeck_coefficient_with_scattering_by_density_of_states_microvolt_per_K": {"600 K": -314, "900 K": -302}, "undoped_seebeck_coefficient_by_axis_microvolt_per_K": {"best conducting": {"600 K": -268, "900 K": -225}, "second": {"600 K": -366, "900 K": -309}, "third": {"600 K": 114, "900 K": 12}}, "undoped_conductivity_over_relaxation_time_1e18_per_ohm_m_s": {"600 K": 0.0052, "900 K": 0.088}, "undoped_conductivity_over_relaxation_time_by_axis_1e18_per_ohm_m_s": {"best conducting": {"600 K": 0.007, "900 K": 0.12}, "second": {"600 K": 0.0046, "900 K": 0.074}, "third": {"600 K": 0.004, "900 K": 0.069}}, "undoped_carriers_of_each_sign_per_cm3": {"600 K": 5.4e+16, "900 K": 1e+18}, "fermi_level_above_the_conduction_band_bottom_eV": {"300 K": [-0.07, 0.0, 0.12, null], "600 K": [-0.19, -0.06, 0.11, null], "900 K": [-0.28, -0.14, 0.08, null]}, "conductivity_mass_in_electron_masses": {"300 K": [0.45, 0.45, 0.46, null], "600 K": [0.46, 0.46, 0.47, null], "900 K": [0.47, 0.47, 0.48, null]}, "seebeck_mass_in_electron_masses": {"300 K": [0.61, 0.6, 0.54, null], "600 K": [0.57, 0.57, 0.56, null], "900 K": [0.57, 0.57, 0.58, null]}, "highest_power_factor_over_relaxation_time_1e10_W_per_m_K2_s": {"300 K": 4.1, "600 K": 11, "900 K": 21}, "doping_at_that_power_factor_per_cm3": {"300 K": 3e+19, "600 K": 1e+20, "900 K": 3e+20}, "seebeck_coefficient_at_that_power_factor_microvolt_per_K": {"300 K": -150, "600 K": -133, "900 K": -110}, "gap_of_these_bands_eV": 0.69}, "structure": {"cell": {"a": 4.926, "b": 9.335, "c": 5.314, "beta": 102.45}, "sites": [["Tm", "2e", 0.0014, 0.25, 0.3474], ["P", "2e", 0.275, 0.25, 0.8916], ["P", "4f", 0.285, 0.5286, 0.4041], ["P", "4f", 0.3841, 0.5929, 0.0437]], "relaxed_in": "r²SCAN", "starting_structure": "a calculated one from the Materials Project"}, "ground_state": {"method": "r²SCAN", "program": "our DFT code", "energy_above_hull_meV_per_atom": 0, "magnetic_order_without_4f_moments": "none"}, "notes_on_the_results": {"notes": ["The bands are r²SCAN's, corrected by a fit to HSE06's own levels at 64 k-points. Near the edges the fit misses a point that is left out of it by about 3 meV, on average.", "The bands have a gap of 0.69 eV, against a gap of 0.33 eV in r²SCAN. The 4f electrons of Tm are held in the core. That leaves out their moments, which would scatter the carriers, and their levels, which may lie in the gap and trap them.", "Within 0.3 eV of their bottom, the conduction bands have minima at the zone-boundary point k = (0, 0, 0.5) (one valley). Here k is in the reciprocal axes of the conventional cell. Valleys with a barrier of under 15 meV between them count as one.", "These bands leave out spin–orbit coupling, which our DFT code can't give with the PAW files that we made to hold 4f in the core. It would change the coefficient wherever it splits or moves a band's edge. In VASP's r²SCAN, the bands have a gap of 0.33 eV with it, and a gap of 0.33 eV without.", "The undoped crystal's own electrons and holes change the coefficient by 10 μV/K or more up to 10¹⁸ per cm³ at 900 K, and the second set's often at heavier doping and lower temperature too. Those values hang on the gap, and on giving electrons and holes the same relaxation time.", "The undoped values hang on the gap, and the coefficient above all on the assumption that electrons and holes have the same relaxation time. At 600 K they hold only for a perfect crystal, since a real one's defects can outnumber so few carriers. At 300 K the gap is too wide for the sums to give them.", "A null Seebeck coefficient at one doping is where the Fermi level would lie over 0.5 eV beyond the gap, which wasn't calculated.", "The remaining notes are on the crystal's structure and ground state.", "In r²SCAN, a gap as narrow as this crystal's is often half the real one, or less."]}, "run_times": {"this_property": ["Our DFT code, r²SCAN single point with band energies, 3 runs (12 atoms, 90 k-points): from 4 s (bands at 58 k-points) to 15 s (bands at 163 k-points) on 16 vCPUs, summing to 28 s.", "Our DFT code, r²SCAN single point with band energies, 2 runs (12 atoms, 90 k-points): 17 s (bands at 16 k-points) and 19 s (bands at 10 k-points) on 4 vCPUs (Intel Xeon).", "Gaussian-process model of a hybrid's correction to the bands, 3 runs: 1 to 2 s each on 4 vCPUs (AMD EPYC), summing to 5 s.", "Our DFT code, HSE06 single point with band energies, 2 runs (12 atoms, 32 k-points, light settings): 3.2 min (bands at 28 k-points) and 3.9 min (bands at 20 k-points) on 16 vCPUs (Intel Xeon).", "BoltzTraP2, band interpolation and Boltzmann transport (12 atoms, 7 bands, 299 irreducible k-points): 4 s on 4 vCPUs (AMD EPYC).", "BoltzTraP2, band interpolation and search for valleys (12 atoms, 7 bands, 299 irreducible k-points): 4 s on 4 vCPUs (AMD EPYC).", "Together these used 2.1 vCPU-hours."]}}